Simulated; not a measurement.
{"series": "XPS lines: In on the Al site of amorphous Al₂O₃ in a stack of amorphous Al₂O₃ on amorphous InGaZn₄O₇, by its depth at interface 1, amorphous InGaZn₄O₇ under amorphous Al₂O₃", "what_changes": "its depth. The atom with the hole differs too, as each member says", "about": "These values are gathered from the members' own records, and the series may have further members that aren't given here. A pair of members is compared in the methods that have both. The methods disagree on it if two put it in opposite orders, each by more than any stated margin, and it's otherwise too close to tell if one is within that margin. Signs are counted likewise. A percentage is null where the mean size is within the margin. Agreement between methods doesn't show that they're right.", "quantities": [{"quantity": "the added atom's In 3d binding energy from the valence edge of amorphous InGaZn₄O₇, less that of gaseous InCl₃ from the vacuum, in eV, with the defect in charge 0", "methods_and_checks": ["XPS binding energies by ΔSCF in VASP 6.6.1, with plane waves to 420 eV and PAW potentials, in the screened hybrid HSE06, the meta-GGA r²SCAN and the GGA PBEsol, each self-consistent. A binding energy is the total energy with one core electron taken from one atom, less the ground state's, with the atoms held. The valence electrons relax about the hole. The hole is spherical and has no spin, and the other core electrons are frozen, so there are no multiplets, spin–orbit splittings, satellites or widths. The structures were relaxed beforehand in our DFT code's HSE06. The runs have the one k-point (¼, ¼, ¼). The electron leaves the cell, and the hole's periodic images are removed by this study's own solution of Komsa and Pasquarello's model, with the layers' calculated optical permittivities. That leaves a lone hole at its nearest interface, with the thick layer on each side going on for ever, and with any layer of under 8.5 Å between them as it is. No layer has free carriers. The defect has the lowest form that a search found near its site, from starts that were built by rule or proposed by learned potentials. It's named as it was built, and its bonds show what it became. Only a few of the added and near atoms have a hole. Most near ones were picked for a bond to an added atom or for the largest change of their potential in our DFT code, so they aren't typical. Each charge has the spin that a search for lower electronic states found in our DFT code, and keeps it with the hole. Of the charges that stayed at the defect, those given are up to three that HSE06 has lowest as the Fermi level crosses the upper half of the gap of amorphous InGaZn₄O₇, with the one at its top, and the neutral one of a bare O vacancy. None under −4 was tried, and those over +4 only for some impurities and added protons. The defect's own images are removed by that model too, with static permittivities, and its cell is lined up with the clean stack at the far atoms. Each binding energy is calculated as a difference from the same line in a gas. A shift uses no measured value. The valence edge of amorphous InGaZn₄O₇ is its bulk's, at the layer's middle in the clean stack, in each functional's own bands, and a crystal's includes spin–orbit coupling. Its distance from this cell's last filled level is our DFT code's, with r²SCAN's for PBEsol. A measurement from the Fermi level is higher by that level's height over the edge. Against measurements, this study's HSE06 values (r²SCAN's at metals) were off on average by 0.32 eV (28.4%) in 55 shifts of atoms at interfaces or defects (with the right sign in 50 of the 51 of 0.3 eV or more), 0.33 eV (12.1%) in 16 shifts between layers (with the right sign in 16 of the 16 of 0.3 eV or more) and 0.42 eV (42% of a typical shift of 1 eV) in 38 lines counted from another element's or from a metal's Fermi level. Our marks are 25% with nine right signs in ten for each of the first two groups, and 0.5 eV for the third. By those, the first misses. Without GeO₂'s values, whose miss led us to change Ge's PAW file, the first group was 0.29 eV (26.6%) off, and the first misses. 49 more measured values have no calculated one. A measured peak's assignment to a bonding is itself often inferred, and some were measured on another shell, as Ga's and Ge's 3d. Of the shifts in the first two groups, In's 2 were 0.20 eV (41%) off, too small. As a test of the frozen core, HSE06's shifts between gas molecules were set against all-electron ΔSCF in PySCF: In 3d was, in one shift, within 0.01 eV (1%). Each value is one atom's, in one small model, and atoms of one bonding differ by a few tenths of an eV in a glass. The core is frozen but for the hole."], "members": [{"member": "In in place of Al (built at Al163), 0.9 Å into the amorphous Al₂O₃ from interface 1: In274, added, with bonds to four O", "HSE06": -10.67, "r²SCAN": -9.91, "PBEsol": -9.66}, {"member": "In in place of Al (built at Al192), 2.1 Å into the amorphous Al₂O₃ from interface 1: In274, added, with bonds to five O", "HSE06": -10.53, "r²SCAN": -9.75, "PBEsol": -9.54}], "agreement": {"margin": 0.1, "all methods": {"on_each_member's_sign": {"agree": 2, "disagree": 0}, "on_each_pair's_order": {"agree": 1, "disagree": 0}}, "r²SCAN against HSE06": {"on_each_member's_sign": {"agree": 2, "disagree": 0}, "on_each_pair's_order": {"agree": 1, "disagree": 0}, "mean_difference": 0.77, "mean_absolute_difference_as_percent_of_the_mean_size": 7.3, "mean_absolute_difference_in_changes_between_members_as_percent_of_their_mean_size": 14.3}, "PBEsol against HSE06": {"on_each_member's_sign": {"agree": 2, "disagree": 0}, "on_each_pair's_order": {"agree": 1, "disagree": 0}, "mean_difference": 1.0, "mean_absolute_difference_as_percent_of_the_mean_size": 9.4, "mean_absolute_difference_in_changes_between_members_as_percent_of_their_mean_size": 14.3}}}, {"quantity": "the change that the defect makes in an atom's O 1s binding energy, in eV, with the defect in charge 0", "methods_and_checks": ["XPS binding energies by ΔSCF in VASP 6.6.1, with plane waves to 420 eV and PAW potentials, in the screened hybrid HSE06, the meta-GGA r²SCAN and the GGA PBEsol, each self-consistent. A binding energy is the total energy with one core electron taken from one atom, less the ground state's, with the atoms held. The valence electrons relax about the hole. The hole is spherical and has no spin, and the other core electrons are frozen, so there are no multiplets, spin–orbit splittings, satellites or widths. The structures were relaxed beforehand in our DFT code's HSE06. The runs have the one k-point (¼, ¼, ¼). The electron leaves the cell, and the hole's periodic images are removed by this study's own solution of Komsa and Pasquarello's model, with the layers' calculated optical permittivities. That leaves a lone hole at its nearest interface, with the thick layer on each side going on for ever, and with any layer of under 8.5 Å between them as it is. No layer has free carriers. The defect has the lowest form that a search found near its site, from starts that were built by rule or proposed by learned potentials. It's named as it was built, and its bonds show what it became. Only a few of the added and near atoms have a hole. Most near ones were picked for a bond to an added atom or for the largest change of their potential in our DFT code, so they aren't typical. Each charge has the spin that a search for lower electronic states found in our DFT code, and keeps it with the hole. Of the charges that stayed at the defect, those given are up to three that HSE06 has lowest as the Fermi level crosses the upper half of the gap of amorphous InGaZn₄O₇, with the one at its top, and the neutral one of a bare O vacancy. None under −4 was tried, and those over +4 only for some impurities and added protons. The defect's own images are removed by that model too, with static permittivities, and its cell is lined up with the clean stack at the far atoms. Each binding energy is calculated as a difference from the same line in a gas, and put on an absolute scale by the measured O 1s at 539.9 eV in H₂O (as given in Huang, J. Chem. Theory Comput., 20, 7990, 2024). A shift uses no measured value. The valence edge of amorphous InGaZn₄O₇ is its bulk's, at the layer's middle in the clean stack, in each functional's own bands, and a crystal's includes spin–orbit coupling. Its distance from this cell's last filled level is our DFT code's, with r²SCAN's for PBEsol. A measurement from the Fermi level is higher by that level's height over the edge. Against measurements, this study's HSE06 values (r²SCAN's at metals) were off on average by 0.32 eV (28.4%) in 55 shifts of atoms at interfaces or defects (with the right sign in 50 of the 51 of 0.3 eV or more), 0.33 eV (12.1%) in 16 shifts between layers (with the right sign in 16 of the 16 of 0.3 eV or more) and 0.42 eV (42% of a typical shift of 1 eV) in 38 lines counted from another element's or from a metal's Fermi level. Our marks are 25% with nine right signs in ten for each of the first two groups, and 0.5 eV for the third. By those, the first misses. Without GeO₂'s values, whose miss led us to change Ge's PAW file, the first group was 0.29 eV (26.6%) off, and the first misses. 49 more measured values have no calculated one. A measured peak's assignment to a bonding is itself often inferred, and some were measured on another shell, as Ga's and Ge's 3d. Of the shifts in the first two groups, O's 12 were 0.50 eV (32.1%) off. As a test of the frozen core, HSE06's shifts between gas molecules were set against all-electron ΔSCF in PySCF: O 1s was, on average over 15 shifts, 0.02 eV (1%) off. Each value is one atom's, in one small model, and atoms of one bonding differ by a few tenths of an eV in a glass. The core is frozen but for the hole."], "members": [{"member": "In in place of Al (built at Al163), 0.9 Å into the amorphous Al₂O₃ from interface 1: O116, bonded to the added In, with bonds to two Al and one In", "HSE06": -0.42, "r²SCAN": -0.44, "PBEsol": -0.42}, {"member": "In in place of Al (built at Al192), 2.1 Å into the amorphous Al₂O₃ from interface 1: O101, bonded to the added In, with bonds to three Al and one In", "HSE06": -0.11, "r²SCAN": -0.13, "PBEsol": -0.11}, {"member": "In in place of Al (built at Al192), 2.1 Å into the amorphous Al₂O₃ from interface 1: O87, bonded to the added In, with bonds to two Al and one In", "HSE06": 0.42, "r²SCAN": 0.4, "PBEsol": 0.37}], "agreement": {"margin": 0.1, "all methods": {"on_each_member's_sign": {"agree": 3, "disagree": 0}, "on_each_pair's_order": {"agree": 3, "disagree": 0}}, "r²SCAN against HSE06": {"on_each_member's_sign": {"agree": 3, "disagree": 0}, "on_each_pair's_order": {"agree": 3, "disagree": 0}, "mean_difference": -0.02, "mean_absolute_difference_as_percent_of_the_mean_size": 6.3, "mean_absolute_difference_in_changes_between_members_as_percent_of_their_mean_size": 0.0}, "PBEsol against HSE06": {"on_each_member's_sign": {"agree": 3, "disagree": 0}, "on_each_pair's_order": {"agree": 3, "disagree": 0}, "mean_difference": -0.0167, "mean_absolute_difference_as_percent_of_the_mean_size": 5.3, "mean_absolute_difference_in_changes_between_members_as_percent_of_their_mean_size": 6.0}}}]}